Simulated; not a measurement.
{"formula": "Co3GaSn5", "space_group": "C2/m", "property": "Bader charges", "method": {"name": "r²SCAN, with Bader's analysis of the density", "program": "our DFT code", "known_error": "In our tests on over 100 crystals, our DFT code's and VASP's mean charges of an element differed by 0.01 e in the median, and by about 0.3 e at most, in perchlorates, where our DFT code's match a calculation with all the electrons."}, "notes": ["Sites are numbered by element in the order of the structure's list, and are given only where an element's atoms differ by 0.05 e or more.", "A Bader charge is not an oxidation state: in a salt it's usually smaller, and in an alloy it also counts how the atoms share the space.", "Our own script averages the atoms' charges, and gives any maximum of the density on a bond between two like atoms of a non-metal or metalloid to those atoms.", "Electrons between the atoms, as in an electride, count as an atom's unless the density has a maximum there.", "The values leave out spin–orbit coupling.", "The remaining notes are on the crystal's structure and ground state.", "r²SCAN puts the magnetic metals Cr, Fe and Co too low in energy beside many of their compounds, so one that has been made can seem unstable, most of all where that element is among its competing phases. r²SCAN puts grey tin, the reference for Sn, about 0.1 eV per atom too far below white tin, the metal (against the real difference in Mehl et al., arXiv:2010.07168). So a metal's formation energy can be about 0.1 eV too high for each Sn atom, as our fit to measured intermetallics also finds, with a wide scatter. That changes its energy above the hull only where elemental Sn is a competing phase.", "r²SCAN can give a metal moments that are too large, or that the real one lacks, and can choose the wrong order."], "structure": {"cell": {"a": 10.838, "b": 8.725, "c": 9.193, "beta": 121.56}, "sites": [["Co", "2a", 0, 0, 0], ["Co", "2c", 0, 0, 0.5], ["Co", "4i", 0.304, 0, 0.3096], ["Co", "4i", 0.3381, 0, 0.8272], ["Ga", "4i", 0.0849, 0, 0.3057], ["Sn", "4g", 0, 0.281, 0], ["Sn", "4i", 0.2316, 0, 0.0077], ["Sn", "4i", 0.437, 0, 0.6321], ["Sn", "8j", 0.1706, 0.2182, 0.6568]], "relaxed_in": "r²SCAN", "starting_structure": "a calculated one from the Alexandria database"}, "values": {"mean_charges_e": {"Co": -0.55, "Ga": 0.22, "Sn": 0.28}, "charges_of_unlike_sites_e": {"Co1": -0.53, "Co2": -0.53, "Co3": -0.59, "Co4": -0.53, "Sn1": 0.31, "Sn2": 0.28, "Sn3": 0.31, "Sn4": 0.26}, "mean_basin_volumes_Å3": {"Co": 15.0, "Ga": 19.0, "Sn": 24.3}}, "ground_state": {"method": "r²SCAN", "program": "our DFT code", "energy_above_hull_meV_per_atom": 123, "magnetic_order": "ferromagnetic"}, "run_times": {"this_property": ["Our DFT code, r²SCAN single point with Bader charges (18 atoms, 300 k-points, spin-polarised): 2.5 min on 16 vCPUs (AMD EPYC)."]}}